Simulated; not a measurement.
{"title": "Selective deposition: binding and first reactions of Hf(MeCp)₂Me(OMe) [methoxo(methyl)bis(methylcyclopentadienyl)hafnium] on α-cristobalite SiO₂(101) with 4.9 Cl per nm²", "notation": "A star marks what is bound to the surface. MeCp is methylcyclopentadienyl, Me is methyl and OMe is methoxo.", "series": [{"series": "Selective deposition: Hf(MeCp)₂Me(OMe) [methoxo(methyl)bis(methylcyclopentadienyl)hafnium] on each surface", "what_changes": "the surface"}, {"series": "Selective deposition: each precursor on α-cristobalite SiO₂(101) with 4.9 Cl per nm²", "what_changes": "the precursor"}], "method": {"slab": "The slab was cut from the bulk crystal, with two sheets of tetrahedra. Its lowest layers are held at the bulk's places, and their cut bonds are capped with H. Its top was annealed with the learned potential PET-MAD-S 1.6, and r²SCAN+rVV10 then chose among several forms. For this record DFT relaxed all but the 40 held atoms of the slab's 104 (Si₃₂H₈O₅₆Cl₈), in a periodic cell of 12.86 by 12.86 Å at 99° (1.63 nm²) that is 32.5 Å high.", "dft": "Plane-wave PAW DFT, with a cutoff of 540 eV (around which the plane waves fade out), the Γ point alone, Gaussian smearing of 0.01 eV and a dipole correction. Each gas is one molecule in a box, at the same cutoff. Structures were converged on r²SCAN+rVV10's own forces, to 0.03 eV/Å unless a doubt says otherwise, by our optimiser, in which a learned potential only chooses the next point. Each energy is then a single point with a search for lower electronic states, magnetic ones included. The values in HSE06-D3(BJ), optB88-vdW, rev-vdW-DF2 and ωB97M-V are such single points on r²SCAN+rVV10's structures, and not those methods' own minima or saddles.", "search_for_poses": "Poses of the whole molecule were proposed by the learned potential PET-MAD-S 1.6.0 and another learned potential, from 240 starts and by brief heating. DFT relaxed 7 of the lowest. The bound state is the lowest that stayed whole, of those and of the reactions' own starts, and a lower one may exist.", "search_for_reactions": "The sorts of reaction were chosen by rule, from the molecule's groups and the face's sites. Each was searched with the potential PET-MAD (PET-MAD-S 1.6, learned from r²SCAN without spin), with D3(BJ) added, from many docked starts at a few sites of each kind and from the lowest poses, by climbing from half-made bonds and by driving them. A second search with a learned potential proposed further paths. DFT followed the likeliest paths of the likeliest sorts, going by their tops and by how firmly their products are held. A product is its own path's, and a lower one may lie at another site. A saddle has a negative curvature in DFT, and was followed down on both sides. No barrier was searched for between the gas, the bound state and a path's own start. A lower path, or another reaction altogether, may exist.", "warnings": "The optimiser's points go through the program's interface for dynamics, which can warn of a trajectory's energy whenever the search jumps to an unrelated structure. A real change of electronic state at a given structure shows against its single point, and is then listed as a doubt.", "states": "All of these are r²SCAN+rVV10's, unless a key names another method. An atom's number is its place in the cell, and a bonded neighbour is any atom within about 1.3 times the sum of the covalent radii, which at a saddle can be a mere contact. Energies count from the surface before the step, with any arriving gas far away. An imaginary wavenumber is from DFT's curvature along a direction that the optimiser's model gave, so its size is a lower limit. A slab's gap and edges are those of the whole thin slab at its k-points, surface states and underside included, so they aren't the material's own. Where a molecule has no bound empty level, its LUMO is a state of its box. The dipole is the whole cell's, and is positive where its positive end is on top. Lists of vibrations hold the other atoms still, and so can give a smaller imaginary one. Positions are those of the molecule and the atoms that hold it, with the vacuum along +z."}, "known_errors": ["This method's transition states missed our check against measurements: r²SCAN+rVV10 put 18 of 19, mostly of small molecules on silicon and metals, lower against the gas than experiments do, and was off by 0.38 eV on average (76% of their mean size, or 3.7 decades in a rate at 250 °C), and rev-vdW-DF2 by 0.30 eV (59%). A second check judged r²SCAN+rVV10's mean errors by pass marks that we fixed beforehand. Its measurements are mostly of small molecules, and its desorptions mostly of weakly bound ones, near 200 K. The 55 free-energy barriers to desorption from metals were 22% off, mostly too high, which passes, but is no better than guessing one value for all (rev-vdW-DF2 was 30% off, mostly too low, and misses). Without Au and Ag r²SCAN+rVV10's error is 32%, which would miss. The 31 on bare oxides and graphite were 18% off, which passes (rev-vdW-DF2 was 29% off, and misses). The 20 prefactors of desorption were 1.5 decades off, mostly too high, which only just passes, but is no better than guessing one value for all. The 16 free-energy barriers to a first reaction on metals were 26% off, mostly too low, which misses (rev-vdW-DF2 was 26% off, mostly too low, and misses). The 14 free-energy barriers to a layer's decomposition on metals were 51% off, mostly too high, which misses, and is no better than guessing one value for all (rev-vdW-DF2 was 50% off, and misses). The worst was four times too high, in a perfect layer that left its fragments no free site, and 3 more layers gave no value. The 10 chances that a precursor reacts at a collision were 4.2 decades off, too high in 8, which misses, and is no better than guessing one value for all (rev-vdW-DF2 was 4.0 decades off, too high in 8, and misses). About half of those references are our estimates from the dose that saturates a face, whereas the calculation is for its best site. The 12 chances that H₂ or CH₄ reacts at a collision with a metal were 1.6 decades off, too high in 12, which passes (rev-vdW-DF2 was 1.0 decades off, too high in 10, and passes). The 43 full layers' densities were 27% off, which misses. On metals the outcome was right for 42 of 43 molecules that react on heating, and 18 of 27 that leave whole, which misses. Another 5 of its slowest cases hadn't ended. No rate was checked for a precursor of Mo, Ru or Hf, on a native oxide, or for any precursor on a layer.", "In r²SCAN+rVV10, 39 bound states moved by 0.02 eV on average (1% of the binding), and by 0.2 eV at most. The tops of 34 fastest reactions moved by 0.11 eV (11% of the barrier): four were lower by 0.1 to 0.5 eV, and three were higher, the worst by 0.8 and 1.2 eV. Once a slower reaction's top fell by 0.5 eV, which made it the fastest. Both searches share their potentials and their rules for sites, so they can miss the same path.", "Outside the rates, energies are electronic ones, extrapolated to no smearing, with no zero-point, thermal or entropy terms and no spin–orbit coupling. They hold for this slab and coverage, and the slab's size wasn't varied for this case.", "The face is one ideal slab, without steps, defects or impurities other than any that its description names, and it carries one such molecule in each cell.", "These are calculated steps on ideal slabs, and no forecast of whether or where a film grows, even where the methods agree. A rule that we built on such steps called 22 of 50 published cases of selective deposition rightly (44%), where always saying “no selectivity” gets 25."], "binding": {"value": {"quantity": "adsorption energy, which is negative where it binds. With its sign turned it's the barrier to desorption, if none lies in the way of adsorption", "eV": {"r²SCAN+rVV10": -0.63, "HSE06-D3(BJ)": -0.75, "optB88-vdW": -0.87, "rev-vdW-DF2": -0.57, "ωB97M-V": -0.75}, "agreement": "The slab's 5 methods with dispersion agree on the sign, and span 0.30 eV, or 48% of r²SCAN+rVV10's value."}, "relaxed_poses_above_the_lowest_in_r²SCAN+rVV10_eV": "0.00, 0.00, 0.02, 0.02, 0.02, 0.04, 0.05. These are the relaxations' own energies, before any search for a lower magnetic state.", "held_by": "no bond or hydrogen bond, going by distances", "shortest_distances_Å": {"its H to the face's Cl": 2.85}, "states": {"the surface alone": {"bonded_neighbours_Å": {"Cl97": "Si73 2.02", "Cl101": "Si81 2.01"}, "bader_charges_e": {"Cl97": -0.78, "Cl101": -0.78}, "gap_eV": {"r²SCAN+rVV10": 6.78, "HSE06-D3(BJ)": 7.74}, "band_edges_from_the_vacuum_eV": {"r²SCAN+rVV10": {"highest_filled": -8.57, "lowest_empty": -1.79}, "HSE06-D3(BJ)": {"highest_filled": -9.26, "lowest_empty": -1.52}}, "dipole_e_Å": -0.64}, "the free molecule": {"bonded_neighbours_Å": {"Hf105": "O137 1.93, 11 C at 2.26 to 2.56", "H115": "C108 1.09", "H125": "C119 1.08"}, "bader_charges_e": {"Hf105": 2.27, "H115": 0.0, "H125": 0.03}, "homo_lumo_gap_eV": {"r²SCAN+rVV10": 4.4, "HSE06-D3(BJ)": 5.19}}, "the bound molecule": {"bonded_neighbours_Å": {"Cl97": "Si73 2.03", "Cl101": "Si81 2.02", "Hf105": "O137 1.93, 11 C at 2.25 to 2.56", "H115": "C108 1.09", "H125": "C119 1.08"}, "bader_charges_e": {"Cl97": -0.78, "Cl101": -0.78, "Hf105": 2.27, "H115": 0.0, "H125": 0.03, "sum over the atoms from the gas": 0.01}, "gap_eV": {"r²SCAN+rVV10": 3.44, "HSE06-D3(BJ)": 4.2}, "dipole_e_Å": -0.89}}, "vibrations": {"method": "r²SCAN+rVV10, harmonic, with imaginary wavenumbers written as negative", "moving_atoms": "C14H20HfO", "zero_point_energy_less_the_reactants_eV": 0.02, "wavenumbers_per_cm": [3237, 3234, 3222, 3220, 3216, 3212, 3204, 3201, 3111, 3111, 3082, 3078, 3070, 3065, 3018, 3016, 3012, 3004, 2988, 2946, 1528, 1527, 1494, 1492, 1489, 1485, 1477, 1474, 1470, 1444, 1440, 1436, 1429, 1427, 1410, 1399, 1398, 1384, 1380, 1270, 1260, 1259, 1255, 1191, 1177, 1172, 1172, 1096, 1086, 1069, 1065, 1056, 1047, 1046, 1043, 990, 990, 953, 952, 906, 900, 873, 872, 870, 852, 817, 810, 802, 795, 651, 645, 641, 636, 630, 628, 622, 575, 476, 460, 354, 348, 336, 332, 295, 287, 282, 255, 230, 228, 206, 195, 178, 168, 151, 150, 140, 116, 111, 89, 68, 56, 54, 47, 42, 29, 28, 21, 12]}, "positions_Å": "Si73 3.03 20.03 12.31; Si81 3.19 24.98 12.83; Cl97 2.98 20.72 14.21; Cl101 2.90 24.32 14.71; Hf105 1.68 18.99 17.90; C106 0.43 20.94 16.96; C107 1.24 21.50 17.97; C108 2.37 22.45 17.78; C109 0.80 20.98 19.20; C110 -0.32 20.13 18.96; C111 -0.56 20.13 17.58; H112 0.51 21.15 15.90; H113 3.10 22.37 18.59; H114 2.01 23.49 17.76; H115 2.89 22.27 16.84; H116 1.24 21.18 20.17; H117 -0.87 19.59 19.71; H118 -1.34 19.58 17.06; C119 2.41 17.66 15.88; C120 2.61 16.79 16.97; C121 3.91 16.22 17.43; C122 1.33 16.51 17.51; C123 0.35 17.20 16.76; C124 1.02 17.93 15.75; H125 3.20 18.08 15.27; H126 4.18 15.34 16.83; H127 3.87 15.92 18.47; H128 4.72 16.95 17.32; H129 1.14 15.87 18.37; H130 -0.71 17.17 16.94; H131 0.56 18.57 15.01; C132 1.79 18.09 19.97; H133 2.58 17.33 20.02; H134 2.04 18.87 20.70; H135 0.86 17.62 20.31; C136 4.80 19.77 17.39; O137 3.49 19.64 17.85; H138 5.50 19.35 18.12; H139 5.06 20.83 17.25; H140 4.94 19.26 16.43"}, "reactions": [{"sort": "a swap of its OMe for the face's Cl", "equation": "Cl* + Hf(MeCp)₂Me(OMe) → OMe* + Hf(MeCp)₂MeCl", "outcome": "DFT joined no sound path from the reactants to the product. A proposed top converged to a saddle, which wasn't followed down, and is given as an approximate top. The products, and any doubts or notes on a saddle, are those of another path, which began past a higher top.", "doubts": ["Some of these results are doubtful; see the notes after them."], "values": [{"quantity": "barrier, from the bound molecule to the approximate top", "eV": {"r²SCAN+rVV10": 0.86, "HSE06-D3(BJ)": 0.91, "optB88-vdW": 0.87, "rev-vdW-DF2": 0.91, "ωB97M-V": 0.76}, "agreement": "The slab's 5 methods with dispersion span 0.15 eV, or 17% of r²SCAN+rVV10's value."}, {"quantity": "energy of the approximate top, from the reactants apart", "eV": {"r²SCAN+rVV10": 0.22, "HSE06-D3(BJ)": 0.17, "optB88-vdW": 0.0, "rev-vdW-DF2": 0.34, "ωB97M-V": 0.01}, "agreement": "The slab's 5 methods with dispersion span 0.34 eV, or 155% of r²SCAN+rVV10's value."}, {"quantity": "reaction energy with all the products on the surface, from the reactants apart", "eV": {"r²SCAN+rVV10": -1.17, "HSE06-D3(BJ)": -1.3, "optB88-vdW": -1.31, "rev-vdW-DF2": -1.06, "ωB97M-V": -1.3}, "agreement": "The slab's 5 methods with dispersion agree on the sign, and span 0.25 eV, or 21% of r²SCAN+rVV10's value."}, {"quantity": "reaction energy with the by-product in the gas, from the reactants apart", "eV": {"r²SCAN+rVV10": -0.75, "HSE06-D3(BJ)": -0.78, "optB88-vdW": -0.71, "rev-vdW-DF2": -0.69, "ωB97M-V": -0.8}, "agreement": "The slab's 5 methods with dispersion agree on the sign, and span 0.11 eV, or 15% of r²SCAN+rVV10's value."}, {"quantity": "desorption energy of the by-product, which includes the surface's relaxation afterwards, with no barrier searched for", "eV": {"r²SCAN+rVV10": 0.42, "HSE06-D3(BJ)": 0.52, "optB88-vdW": 0.61, "rev-vdW-DF2": 0.38, "ωB97M-V": 0.5}, "agreement": "The slab's 5 methods with dispersion agree on the sign, and span 0.23 eV, or 55% of r²SCAN+rVV10's value."}], "states": [{"state": "the approximate top", "lengths_Å": {"Hf105–Cl104": 3.34, "O137–Si84": 2.34, "Cl104–Si84": 2.05, "Hf105–O137": 2.11}, "bonded_neighbours_Å": {"Si84": "O79 1.63, O88 1.63, O60 1.67, Cl104 2.05", "Cl104": "Si84 2.05", "Hf105": "O137 2.11, 11 C at 2.27 to 2.62", "O137": "C136 1.42, Hf105 2.11"}, "bader_charges_e": {"Si84": 3.28, "Cl104": -0.78, "Hf105": 2.26, "O137": -1.25}, "gap_eV": {"r²SCAN+rVV10": 4.09, "HSE06-D3(BJ)": 4.91}, "dipole_e_Å": -0.1}, {"state": "the path's end", "is": "a minimum", "energy_eV": -1.17, "lengths_Å": {"Hf105–Cl104": 2.41, "O137–Si84": 1.6, "Cl104–Si84": 5.27, "Hf105–O137": 5.83}, "bonded_neighbours_Å": {"Si84": "O137 1.60, O60 1.62, O88 1.62, O79 1.62", "Cl104": "Hf105 2.41", "Hf105": "11 C at 2.24 to 2.56, Cl104 2.41", "O137": "C136 1.43, Si84 1.60"}, "bader_charges_e": {"Si84": 3.35, "Cl104": -0.68, "Hf105": 2.19, "O137": -1.42}, "gap_eV": {"r²SCAN+rVV10": 4.03, "HSE06-D3(BJ)": 4.82}, "dipole_e_Å": -0.17}, {"state": "the surface after the step", "is": "a minimum", "lengths_Å": {"O137–Si84": 1.6}, "bonded_neighbours_Å": {"Si84": "O137 1.60, O60 1.62, O88 1.62, O79 1.62", "O137": "C136 1.43, Si84 1.60"}, "bader_charges_e": {"Si84": 3.35, "O137": -1.43}, "gap_eV": {"r²SCAN+rVV10": 6.16, "HSE06-D3(BJ)": 7.3}, "band_edges_from_the_vacuum_eV": {"r²SCAN+rVV10": {"highest_filled": -7.72, "lowest_empty": -1.56}, "HSE06-D3(BJ)": {"highest_filled": -8.59, "lowest_empty": -1.3}}, "dipole_e_Å": -0.41}], "vibrations_at_its_top": {"method": "r²SCAN+rVV10, harmonic, with imaginary wavenumbers written as negative", "moving_atoms": "C14H20ClHfO2Si", "zero_point_energy_less_the_reactants_eV": 0.1, "wavenumbers_per_cm": [3255, 3251, 3245, 3236, 3229, 3225, 3214, 3212, 3133, 3127, 3126, 3097, 3095, 3088, 3071, 3070, 3023, 3022, 3018, 2998, 1534, 1522, 1497, 1496, 1494, 1489, 1485, 1469, 1460, 1458, 1449, 1445, 1439, 1415, 1411, 1400, 1400, 1389, 1382, 1277, 1276, 1264, 1261, 1203, 1187, 1158, 1090, 1087, 1074, 1072, 1062, 1061, 1043, 1041, 1040, 995, 988, 973, 956, 950, 925, 916, 893, 889, 872, 870, 836, 826, 813, 806, 682, 680, 658, 648, 642, 634, 628, 625, 613, 597, 582, 456, 448, 383, 355, 345, 341, 334, 327, 325, 316, 304, 295, 289, 280, 258, 254, 246, 238, 226, 173, 165, 162, 145, 136, 126, 124, 108, 96, 91, 77, 60, 50, 41, 24, 23, -80]}, "positions_Å": {"the approximate top": "O60 0.09 4.99 11.63; O79 -1.46 6.82 12.48; Si84 -0.15 5.97 12.96; O88 1.21 6.87 12.92; Cl104 -0.39 4.44 14.30; Hf105 -0.04 6.41 16.98; C106 2.15 6.90 18.14; C107 2.31 7.35 16.81; C108 2.61 8.75 16.39; C109 2.28 6.20 15.98; C110 2.08 5.06 16.79; C111 1.99 5.49 18.13; H112 2.17 7.53 19.01; H113 2.43 8.90 15.33; H114 3.66 8.99 16.58; H115 2.01 9.48 16.94; H116 2.36 6.20 14.90; H117 1.99 4.05 16.44; H118 1.82 4.86 18.99; C119 -1.87 8.10 17.44; C120 -2.43 6.91 17.93; C121 -3.69 6.25 17.47; C122 -1.63 6.50 19.02; C123 -0.59 7.43 19.20; C124 -0.72 8.42 18.20; H125 -2.26 8.67 16.61; H126 -4.55 6.70 17.96; H127 -3.69 5.18 17.70; H128 -3.83 6.37 16.40; H129 -1.79 5.61 19.61; H130 0.16 7.39 19.97; H131 -0.10 9.30 18.08; C132 -0.77 4.29 17.34; H133 -1.81 4.19 17.02; H134 -0.19 3.53 16.81; H135 -0.73 4.02 18.40; C136 -0.42 8.46 14.79; O137 -0.43 7.06 15.01; H138 -1.43 8.83 14.60; H139 0.20 8.69 13.93; H140 -0.01 9.02 15.64", "the surface after the step": "O60 -0.01 4.72 11.75; O79 -1.44 6.82 12.36; Si84 -0.18 5.92 12.83; O88 1.14 6.86 12.85; C136 -0.71 5.99 15.46; O137 -0.42 5.26 14.27; H138 -1.62 6.59 15.33; H139 0.13 6.64 15.72; H140 -0.87 5.27 16.26"}, "notes_on_the_results": {"doubts": ["Its saddle is DFT's version of a proposed path's top, and wasn't joined to the reactants and the product, so a higher one may lie on the way.", "At the path's start Hf105–O137 parted already. No saddle was located for that, and one may lie higher."]}}, {"sort": "a swap of its Me for the face's Cl", "equation": "Cl* + Hf(MeCp)₂Me(OMe) → Me* + Hf(MeCp)₂Cl(OMe)", "reacting_bonds": {"where_the_path's_search_began": "in place of a Cl atom bonded to one Si", "bonds_to_form": ["Hf105–Cl104", "C132–Si84"], "bonds_to_break": ["Cl104–Si84"], "bonds_free_to_break_or_stay": ["Hf105–C132"]}, "outcome": "One saddle was found on the path.", "values": [{"quantity": "barrier, from the bound molecule to the highest saddle", "eV": {"r²SCAN+rVV10": 1.09, "HSE06-D3(BJ)": 1.09, "optB88-vdW": 1.09, "rev-vdW-DF2": 1.06, "ωB97M-V": 1.13}, "agreement": "The slab's 5 methods with dispersion span 0.07 eV, or 6% of r²SCAN+rVV10's value."}, {"quantity": "energy of the highest saddle, from the reactants apart", "eV": {"r²SCAN+rVV10": 0.45, "HSE06-D3(BJ)": 0.34, "optB88-vdW": 0.22, "rev-vdW-DF2": 0.48, "ωB97M-V": 0.38}, "agreement": "The slab's 5 methods with dispersion agree on the sign, and span 0.26 eV, or 58% of r²SCAN+rVV10's value."}, {"quantity": "reaction energy with all the products on the surface, from the reactants apart", "eV": {"r²SCAN+rVV10": -1.84, "HSE06-D3(BJ)": -1.94, "optB88-vdW": -2.04, "rev-vdW-DF2": -1.75, "ωB97M-V": -1.95}, "agreement": "The slab's 5 methods with dispersion agree on the sign, and span 0.29 eV, or 16% of r²SCAN+rVV10's value."}, {"quantity": "reaction energy with the by-product in the gas, from the reactants apart", "eV": {"r²SCAN+rVV10": -1.28, "HSE06-D3(BJ)": -1.28, "optB88-vdW": -1.28, "rev-vdW-DF2": -1.27, "ωB97M-V": -1.27}, "agreement": "The slab's 5 methods with dispersion agree on the sign, and span 0.01 eV, or 1% of r²SCAN+rVV10's value."}, {"quantity": "desorption energy of the by-product, which includes the surface's relaxation afterwards, with no barrier searched for", "eV": {"r²SCAN+rVV10": 0.57, "HSE06-D3(BJ)": 0.65, "optB88-vdW": 0.76, "rev-vdW-DF2": 0.48, "ωB97M-V": 0.67}, "agreement": "The slab's 5 methods with dispersion agree on the sign, and span 0.28 eV, or 49% of r²SCAN+rVV10's value."}], "states": [{"state": "the saddle", "is": "a saddle", "energy_eV": 0.45, "lengths_Å": {"Hf105–Cl104": 3.56, "C132–Si84": 1.95, "Cl104–Si84": 2.27, "Hf105–C132": 2.64}, "angles_deg": {"Si84–Cl104–Hf105": 90, "C132–Hf105–Cl104": 51, "Cl104–Si84–C132": 83, "Hf105–C132–Si84": 133}, "imaginary_wavenumber_per_cm": 24, "bonded_neighbours_Å": {"Si84": "O88 1.66, O79 1.67, O60 1.71, C132 1.95, Cl104 2.27", "Cl104": "Si84 2.27", "Hf105": "O137 1.91, H133 2.15, 11 C at 2.45 to 2.64", "C132": "H135 1.09, H134 1.09, H133 1.10, Si84 1.95, Hf105 2.64"}, "bader_charges_e": {"Si84": 3.22, "Cl104": -0.78, "Hf105": 2.3, "C132": -0.63}, "gap_eV": {"r²SCAN+rVV10": 3.64, "HSE06-D3(BJ)": 4.47}, "dipole_e_Å": 0.77, "other_bonds_since_the_reactants": "Hf105–H133 formed"}, {"state": "the path's end", "is": "a minimum", "energy_eV": -1.84, "lengths_Å": {"Hf105–Cl104": 2.42, "C132–Si84": 1.82, "Cl104–Si84": 4.28, "Hf105–C132": 4.46}, "bonded_neighbours_Å": {"Si84": "O88 1.63, O79 1.63, O60 1.64, C132 1.82", "Cl104": "Hf105 2.42", "Hf105": "O137 1.95, Cl104 2.42, 10 C at 2.49 to 2.59", "C132": "H134 1.09, H135 1.09, H133 1.09, Si84 1.82"}, "bader_charges_e": {"Si84": 3.26, "Cl104": -0.68, "Hf105": 2.32, "C132": -0.82}, "gap_eV": {"r²SCAN+rVV10": 4.06, "HSE06-D3(BJ)": 4.88}, "dipole_e_Å": 0.09}, {"state": "the surface after the step", "is": "a minimum", "lengths_Å": {"C132–Si84": 1.83}, "bonded_neighbours_Å": {"Si84": "O88 1.63, O79 1.63, O60 1.64, C132 1.83", "C132": "H134 1.09, H135 1.09, H133 1.09, Si84 1.83"}, "bader_charges_e": {"Si84": 3.26, "C132": -0.81}, "gap_eV": {"r²SCAN+rVV10": 6.81, "HSE06-D3(BJ)": 7.76}, "band_edges_from_the_vacuum_eV": {"r²SCAN+rVV10": {"highest_filled": -8.43, "lowest_empty": -1.61}, "HSE06-D3(BJ)": {"highest_filled": -9.12, "lowest_empty": -1.36}}, "dipole_e_Å": -0.47}]}], "other_sorts_that_were_searched": [{"sort": "scission of its Hf–Me bond", "equation": "Hf(MeCp)₂Me(OMe) → Hf(MeCp)₂(OMe)* + Me*", "outcome": "The potential ranked it behind those above, so DFT didn't follow it."}], "rates": {"about": "Rates are by transition-state theory, from each named method's energies on r²SCAN+rVV10's structures, with a value for each temperature. The spread is the range of the methods' logarithms. rev-vdW-DF2 and optB88-vdW are close kin, so their agreement shows little. Gases are ideal, with their translation, rigid rotation, symmetry number and spin. Calculated vibrations are r²SCAN+rVV10's harmonic ones, of the whole molecule and of the surface's light atoms that it engages. A small imaginary one counts as real, and any under 50 cm⁻¹ is raised to that. Estimated vibrations come from a rule of ours, which turns a gas's rigid motions into soft vibrations and is fitted to calculated ones, so their prefactors are only typical ones. On 919 calculated states, most of them outside that fit, it misses the free energy's thermal part by 12% on average (about 13-fold in a rate at 280 °C), and by far more with bulky ligands, so it's shifted to match a like calculated state where there is one. Every site is taken to cover 0.2 nm², to match the calculated one, to ignore its neighbours and to trap each molecule that strikes it while it's empty. Desorption follows from that by detailed balance. “At once” marks a constant over kT/h, about 10¹³ s⁻¹, where this theory fails and no spread is given. A reaction's rate is how fast an unreacted site is converted for good, if that were its only reaction. A product can fall back until its by-product leaves, or until a further step uses it up, which is assumed to take a second. Only the time that a site spends unreacted is counted, so a rate can exceed that step's. The rate includes the wait for a molecule, so it can't exceed the collisions, and methods that all reach that limit may still differ on the barrier. Tunnelling, other conformers and a weakly bound molecule's free gliding are left out, so the spread isn't the whole error. These are single steps on an ideal face, and not rates of growth.", "celsius": [150, 250, 350, 450], "gas_pressure_Pa": 10, "log10_collisions_with_a_site_per_second": [4.1, 4.1, 4.0, 4.0], "the_whole_molecule": {"vibrations": "calculated", "entropy_of_adsorption_J_per_mol_K_at_250_C_and_1_bar": -199, "desorption": {"log10_rate_constant_per_second": {"r²SCAN+rVV10": [12.0, "at once", "at once", "at once"], "rev-vdW-DF2": [12.7, "at once", "at once", "at once"], "optB88-vdW": [9.2, 10.9, 12.1, 12.9], "HSE06-D3(BJ)": [10.6, 12.1, 13.1, "at once"], "ωB97M-V": [10.6, 12.1, 13.0, "at once"], "spread": [3.5, null, null, null]}}, "log10_share_of_sites_taken_if_it_did_not_react": {"r²SCAN+rVV10": [-7.9, -9.1, -10.0, -10.5], "rev-vdW-DF2": [-8.6, -9.7, -10.4, -11.0], "optB88-vdW": [-5.0, -6.8, -8.0, -8.9], "HSE06-D3(BJ)": [-6.5, -8.0, -9.0, -9.7], "ωB97M-V": [-6.5, -8.0, -9.0, -9.7], "spread": [3.6, 2.9, 2.4, 2.1]}}, "reactions": [{"equation": "Cl* + Hf(MeCp)₂Me(OMe) → OMe* + Hf(MeCp)₂MeCl", "note": "An approximate top stands in for its transition state, so its rate is rough.", "vibrations": "calculated", "over_its_transition_state_from_the_bound_molecule": {"log10_prefactor_per_second_at_250_C": 10.2, "arrhenius_activation_energy_eV_at_250_C": {"r²SCAN+rVV10": 0.89, "rev-vdW-DF2": 0.95, "optB88-vdW": 0.91, "HSE06-D3(BJ)": 0.95, "ωB97M-V": 0.8}, "log10_rate_constant_per_second": {"r²SCAN+rVV10": [-0.5, 1.6, 3.0, 4.0], "rev-vdW-DF2": [-1.1, 1.0, 2.5, 3.6], "optB88-vdW": [-0.6, 1.4, 2.9, 3.9], "HSE06-D3(BJ)": [-1.2, 1.0, 2.5, 3.5], "ωB97M-V": [0.7, 2.5, 3.7, 4.6], "spread": [1.9, 1.5, 1.2, 1.1]}}, "log10_reverse_rate_constant_per_second": {"r²SCAN+rVV10": [-5.7, -2.6, -0.4, 1.1], "rev-vdW-DF2": [-5.9, -2.7, -0.5, 1.1], "optB88-vdW": [-4.8, -1.8, 0.2, 1.7], "HSE06-D3(BJ)": [-6.6, -3.3, -1.0, 0.6], "ωB97M-V": [-4.8, -1.8, 0.2, 1.7], "spread": [1.8, 1.5, 1.2, 1.1]}, "desorption_of_its_by_product": {"log10_rate_constant_per_second": {"r²SCAN+rVV10": ["at once", "at once", "at once", "at once"], "rev-vdW-DF2": ["at once", "at once", "at once", "at once"], "optB88-vdW": [12.6, "at once", "at once", "at once"], "HSE06-D3(BJ)": ["at once", "at once", "at once", "at once"], "ωB97M-V": ["at once", "at once", "at once", "at once"]}}, "log10_chance_that_a_colliding_molecule_reacts_before_it_leaves": {"r²SCAN+rVV10": [-12.4, -11.6, -11.0, -10.6], "rev-vdW-DF2": [-13.8, -12.7, -12.0, -11.4], "optB88-vdW": [-9.8, -9.5, -9.2, -9.0], "HSE06-D3(BJ)": [-11.8, -11.1, -10.6, -10.2], "ωB97M-V": [-9.9, -9.6, -9.3, -9.1], "spread": [4.0, 3.2, 2.8, 2.4]}, "log10_rate_per_site_per_second_if_it_were_the_only_reaction": {"r²SCAN+rVV10": [-8.3, -7.6, -7.0, -6.6], "rev-vdW-DF2": [-9.7, -8.7, -7.9, -7.4], "optB88-vdW": [-5.7, -5.4, -5.2, -5.0], "HSE06-D3(BJ)": [-7.7, -7.0, -6.6, -6.2], "ωB97M-V": [-5.8, -5.5, -5.3, -5.1], "spread": [4.0, 3.3, 2.7, 2.4]}}, {"equation": "Cl* + Hf(MeCp)₂Me(OMe) → Me* + Hf(MeCp)₂Cl(OMe)", "vibrations": "calculated and estimated", "over_its_transition_state_from_the_bound_molecule": {"log10_prefactor_per_second_at_250_C": 9.4, "log10_rate_constant_per_second": {"r²SCAN+rVV10": [-4.2, -1.6, 0.2, 1.5], "rev-vdW-DF2": [-3.8, -1.3, 0.4, 1.7], "optB88-vdW": [-4.2, -1.6, 0.2, 1.4], "HSE06-D3(BJ)": [-4.1, -1.5, 0.2, 1.5], "ωB97M-V": [-4.7, -2.0, -0.2, 1.2], "spread": [0.9, 0.7, 0.6, 0.5]}}, "log10_rate_per_site_per_second_if_it_were_the_only_reaction": {"r²SCAN+rVV10": [-12.0, -10.7, -9.7, -9.1], "rev-vdW-DF2": [-12.4, -11.0, -10.0, -9.3], "optB88-vdW": [-9.3, -8.5, -7.9, -7.5], "HSE06-D3(BJ)": [-10.6, -9.6, -8.8, -8.3], "ωB97M-V": [-11.1, -10.0, -9.2, -8.6], "spread": [3.1, 2.5, 2.1, 1.8]}}]}, "run_times": ["placing of the adsorbate's starts, by geometry alone: 8 s on 4 vCPUs (AMD EPYC).", "relaxations with a learned potential, and not DFT, 2 runs (140 atoms): 1 to 62 s each on one shared H100.", "anneals by molecular dynamics, and relaxations with a learned potential, and not DFT, 3 runs (107 to 140 atoms): 37 to 65 s each on one shared H100.", "search for poses with the learned potential PET-MAD-S 1.6.0 and D3 (140 atoms): 1,434 s on 16 vCPUs (Intel Xeon).", "r²SCAN+rVV10 relaxation, with the learned potential PET-MAD choosing the steps, 14 runs (104 to 140 atoms): 36 to 321 s each on 16 vCPUs (AMD EPYC, Intel Xeon).", "r²SCAN+rVV10 single point, with a search for lower electronic states, 15 runs (104 to 140 atoms): 57 to 565 s each on 16 vCPUs (AMD EPYC, Intel Xeon).", "r²SCAN+rVV10 relaxation of a molecule in the DFT code, with the learned potential PET-MAD choosing the steps, 3 runs (32 to 36 atoms): 74 to 312 s each on 16 vCPUs (AMD EPYC, Intel Xeon).", "r²SCAN+rVV10 single point of a molecule in the DFT code, with a search for lower electronic states, 3 runs (32 to 36 atoms): 57 to 142 s each on 16 vCPUs (AMD EPYC, Intel Xeon).", "search for the step's paths with the learned potential PET-MAD and D3(BJ), 3 runs (140 atoms): 3,350 to 4,828 s each on 16 vCPUs (AMD EPYC, Intel Xeon).", "first guesses at the step's saddles with the learned potential PET-MAD and D3(BJ), 3 runs (140 atoms): 485 to 646 s each on 16 vCPUs (AMD EPYC, Intel Xeon).", "searches for saddles and their ends with a learned potential, and not DFT, 9 runs (140 atoms): 25 to 439 s each on one shared H100.", "turning groups about their bonds, with no energies, 3 runs: 3 s each on 4 vCPUs (AMD EPYC).", "checks of the proposed structures with the learned potential PET-MAD and D3(BJ), 3 runs (140 atoms): 544 to 1,992 s each on 8 vCPUs (AMD EPYC).", "r²SCAN+rVV10 search for saddles and their ends in the DFT code, with the learned potential PET-MAD choosing the steps, 2 runs (140 atoms): 1,165 to 1,962 s each on 32 vCPUs (AMD EPYC, Intel Xeon).", "rev-vdW-DF2 single point of a molecule in the DFT code, with a search for lower electronic states, 3 runs (32 to 36 atoms): 27 to 64 s each on 16 vCPUs (AMD EPYC, Intel Xeon).", "optB88-vdW single point of a molecule in the DFT code, with a search for lower electronic states, 3 runs (32 to 36 atoms): 40 to 97 s each on 16 vCPUs (AMD EPYC, Intel Xeon).", "HSE06-D3(BJ) single point of a molecule in the DFT code, with a search for lower electronic states (36 atoms): 16 s on one H200.", "ωB97M-V single point of a molecule in the DFT code, with a search for lower electronic states (36 atoms): 22 s on one H200.", "HSE06-D3(BJ) single point of a molecule in the DFT code, with a search for lower electronic states, 2 runs (32 to 33 atoms): 61 to 74 s each on 16 vCPUs (AMD EPYC).", "ωB97M-V single point of a molecule in the DFT code, with a search for lower electronic states, 2 runs (32 to 33 atoms): 211 to 260 s each on 16 vCPUs (AMD EPYC).", "rev-vdW-DF2 single point, with a search for lower electronic states, 3 runs (104 to 140 atoms): 56 to 145 s each on 16 vCPUs (AMD EPYC, Intel Xeon).", "optB88-vdW single point, with a search for lower electronic states, 3 runs (104 to 140 atoms): 154 to 200 s each on 16 vCPUs (Intel Xeon).", "HSE06-D3(BJ) single point, with a search for lower electronic states, 3 runs (104 to 140 atoms): 368 to 1,397 s each on 16 vCPUs (Intel Xeon).", "ωB97M-V single point, with a search for lower electronic states, 3 runs (104 to 140 atoms): 385 to 2,928 s each on 16 vCPUs (AMD EPYC, Intel Xeon).", "rev-vdW-DF2 single points on 4 structures in the DFT code, with a search for lower electronic states, 2 runs (140 atoms): 230 to 232 s each on 16 vCPUs (AMD EPYC).", "optB88-vdW single points on 4 structures in the DFT code, with a search for lower electronic states, 2 runs (140 atoms): 260 to 890 s each on 16 vCPUs (AMD EPYC, Intel Xeon).", "HSE06-D3(BJ) single points on 4 structures in the DFT code, with a search for lower electronic states, 2 runs (140 atoms): 1,159 to 2,068 s each on 16 vCPUs (AMD EPYC, Intel Xeon).", "a run of the DFT code that needed more memory (140 atoms): 5,581 s on 16 vCPUs (Intel Xeon).", "ωB97M-V single points on 4 structures in the DFT code, with a search for lower electronic states (140 atoms): 2,621 s on 32 vCPUs (AMD EPYC).", "ωB97M-V single points on 4 structures in the DFT code, with a search for lower electronic states (140 atoms): 10,416 s on 16 vCPUs (Intel Xeon).", "r²SCAN+rVV10 force constants by finite differences in the DFT code, 18 runs (32 to 140 atoms): 192 to 5,201 s each on 16 vCPUs (AMD EPYC, Intel Xeon)."]}